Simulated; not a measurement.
{"formula": "NaCoSeS", "space_group": "R3m", "property": "spin–orbit splittings at the band edges", "method": {"name": "r²SCAN with spin–orbit coupling", "program": "dft", "known_error": "In our tests on 11 semiconductors with no atom heavier than tellurium, r²SCAN's split-off energies were typically 5% under the measured ones (in Carrier and Wei, arXiv:cond-mat/0403409), while its gaps are usually too narrow, and its spin splittings have had only one test against measurement (Sakano et al., arXiv:1205.3005)."}, "notes": ["The bands, and so the gap, were made self-consistent with spin–orbit coupling, with no atom moved.", "Coordinates of k are in the reciprocal axes of the conventional cell."], "values": {"r²SCAN_gap_without_the_coupling_eV": 0.94, "r²SCAN_gap_with_the_coupling_eV": 0.84, "valence_top_at": "zone-boundary point k = (0, 0, 1.5)", "conduction_bottom_at": "near k = (0, 0.26, 0.97)", "valence_spin_splitting_meV": 0, "valence_spin_splitting_coefficient_α_eV_Å": "under 0.05", "conduction_spin_splitting_meV": 11}, "structure": {"cell": {"a": 3.508, "c": 19.861}, "sites": [["Na", "3a", 0, 0, 0], ["Co", "3a", 0, 0, 0.1569], ["Se", "3a", 0, 0, 0.5537], ["S", "3a", 0, 0, 0.7662]], "relaxed_in": "r²SCAN", "starting_structure": "a calculated one from the Alexandria database"}, "ground_state": {"method": "r²SCAN", "program": "dft", "energy_above_hull_meV_per_atom": 40, "magnetic_order": "none"}, "notes_on_the_results": {"notes": ["Without the coupling, neither edge is a threefold level that lies clear of the other bands, so no split-off energy is given.", "Spins at the valence edge: the band's two branches lie within 1 meV of each other. Near the zone-boundary point k = (0, 0, 1.5) they have no splitting that is linear in k, or one with a coefficient under 0.05 eV Å.", "Spins at the conduction edge: the band's two branches lie 11 meV apart. The edge is a valley away from the k-points at which time reversal makes them meet, so it has no linear coefficient.", "The remaining notes are on the crystal's structure and ground state.", "At its size, the gap in r²SCAN is typically 20 to 40% too narrow, by our tests, and can be under half the real one."]}, "run_times": {"this_property": ["r²SCAN+SOC single point with band energies (4 atoms, 256 k-points, with a search for the band edges over many further k-points): 51 s on 4 vCPUs (Intel Xeon)."]}}